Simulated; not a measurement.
{"formula": "Ag3SeF", "space_group": "P2_1/c", "property": "Bader charges", "method": {"name": "r²SCAN, with Bader's analysis of the density", "program": "our DFT code", "known_error": "In our tests on over 100 crystals, our DFT code's and VASP's mean charges of an element differed by 0.01 e in the median, and by about 0.3 e at most, in perchlorates, where our DFT code's match a calculation with all the electrons."}, "notes": ["A Bader charge is not an oxidation state: in a salt it's usually smaller, and in an alloy it also counts how the atoms share the space.", "Our own script averages the atoms' charges, and gives any maximum of the density on a bond between two like atoms of a non-metal or metalloid to those atoms.", "The remaining notes are on the crystal's structure and ground state.", "r²SCAN puts Cu's and Ag's filled d levels too high, so such a compound's gap is typically 0.6 to 1.1 eV too narrow, and can close."], "structure": {"cell": {"a": 7.549, "b": 5.416, "c": 9.714, "beta": 115.87}, "sites": [["Ag", "4e", 0.0139, 0.0583, 0.3115], ["Ag", "4e", 0.2042, 0.6303, 0.5174], ["Ag", "4e", 0.3802, 0.1856, 0.8539], ["Se", "4e", 0.3272, 0.6864, 0.82], ["F", "4e", 0.1498, 0.2183, 0.5672]], "relaxed_in": "r²SCAN", "starting_structure": "a calculated one from the Alexandria database"}, "values": {"mean_charges_e": {"Ag": 0.43, "Se": -0.52, "F": -0.77}, "mean_basin_volumes_Å3": {"Ag": 17.8, "Se": 23.6, "F": 12.4}}, "ground_state": {"method": "r²SCAN", "program": "our DFT code", "energy_above_hull_meV_per_atom": 0, "magnetic_order": "none"}, "run_times": {"this_property": ["Our DFT code, r²SCAN single point with Bader charges (20 atoms, 120 k-points): 17 s on 16 vCPUs (AMD EPYC)."]}}